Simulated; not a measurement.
{"formula": "NaClF6", "space_group": "C2/m", "property": "band gap", "method": {"name": "HSE06, without phonons or spin–orbit coupling, but for the values that name the coupling", "program": "dft"}, "notes": ["HSE06's band edges were sought on its k-mesh, at points where the ground state's bands lie at or near their edges, and where its own levels pointed to a narrower gap. So a place that symmetry doesn't fix is usually taken from those bands, and is only rough.", "Coordinates of k are in the reciprocal axes of the conventional cell."], "structure": {"cell": {"a": 9.602, "b": 5.822, "c": 5.343, "beta": 128.36}, "sites": [["Na", "2a", 0, 0, 0], ["Cl", "2d", 0, 0.5, 0.5], ["F", "4i", 0.2812, 0, 0.1223], ["F", "8j", 0.0688, 0.2832, 0.3602]], "relaxed_in": "r²SCAN", "starting_structure": "a calculated one, made by putting other elements into a structure from the Materials Project or the Crystallography Open Database and relaxing it with the learned potential PET-OMat"}, "values": {"band_gap_eV": 4.6, "gap_type": "indirect", "valence_top_at": "near k = (1, 0.47, −0.5)", "conduction_bottom_at": "zone-boundary point k = (0, 0, 0.5)", "least_direct_gap_eV": 4.68, "least_direct_gap_at": "zone-boundary point k = (0, 0, 0.5)", "band_gap_with_spin_orbit_eV": 4.59}, "ground_state": {"method": "r²SCAN", "program": "dft", "energy_above_hull_meV_per_atom": 51, "band_gap_eV": 3.68, "magnetic_order": "none"}, "notes_on_the_results": {"notes": ["The gap with spin–orbit coupling is HSE06's, less the 0.01 eV that the coupling takes from the gap in r²SCAN on this structure."], "on_the_method": {"known_error": "In our tests on ten ionic halides to which it gave 4 to 6 eV, HSE06 was 1.1 to 2.6 eV narrower than the measured band gap."}}, "run_times": {"this_property": ["HSE06 single point with band energies (8 atoms, 48 k-points, bands at 6 k-points): 8 s on 16 vCPUs (AMD EPYC).", "r²SCAN+SOC single point with band energies (8 atoms, 72 k-points, with a search for the band edges over many further k-points): 5 s on 16 vCPUs (AMD EPYC).", "Together these used 3.5 vCPU-minutes.", "Of these, the runs added for a study of the band edges with spin–orbit coupling (methods run: r²SCAN+SOC) used 80 vCPU-seconds.", "A calculation may also rest on runs that weren't added for it."]}}